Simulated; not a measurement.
{"formula": "RuAl", "space_group": "Pm-3m", "property": "thermal expansion", "method": {"name": "the quasi-harmonic approximation to first order (Grüneisen's relation), by finite displacements in r²SCAN", "program": "The DFT code for the forces and stresses, with our own scripts for the phonons and their sums", "known_error": "In our test of r²SCAN on 24 metals, mostly elements, the mean coefficient near 300 K was typically 10% from the measured one, and nine in ten were within 27%."}, "notes": ["The phonons are frozen waves at 5 special wavevectors, in supercells of up to 8 atoms, with the crystal pulled and pushed by up to 0.8%.", "The modes and the stiffness are kept as at 0 K, so above 300 K a real crystal's coefficient usually rises further than these do.", "The full quasi-harmonic approximation, which lets the crystal soften as it swells, is no surer than the first order. Here it takes each frequency as a straight line in the strain, which raised its value by 1 to 8% in our test on seven cubic crystals.", "In our test, a finer set of wavevectors typically moved the Grüneisen parameter of a group of modes by under 0.1, but by up to 0.4, and its mean frequency by up to 6%.", "Left out are defects, melting and other changes of phase, and any anharmonicity beyond the modes' shift with strain.", "The electrons are smeared by 0.25 eV, which weakens any anomaly that comes from the Fermi surface.", "A mean coefficient is over the directions, and at one temperature unless a range is named. The bulk moduli are Reuss's bound. Those at 0 and 300 K are the static lattice's at those temperatures' volumes, so they have only the softening that comes from swelling. The modes are grouped by frequency, and their Grüneisen parameters are weighted by heat capacity. Those, the thermal pressures and any compliances are at the volume of 0 K with zero-point motion, and the mean coefficient is the thermal pressure over three times the modulus there."], "structure": {"cell": {"a": 2.982}, "sites": [["Ru", "1a", 0, 0, 0], ["Al", "1b", 0.5, 0.5, 0.5]], "relaxed_in": "r²SCAN", "starting_structure": "a measured one from the Crystallography Open Database"}, "values": {"mean_linear_expansion_at_300_K_1e-6_per_K": 7.9, "mean_linear_expansion_by_temperature_1e-6_per_K": {"100 K": 3.8, "200 K": 6.8, "300 K": 7.9, "400 K": 8.3, "500 K": 8.6, "700 K": 8.9, "1000 K": 9.1, "1300 K": 9.3}, "mean_linear_expansion_from_300_to_1000_K_1e-6_per_K": 8.7, "fully_quasi_harmonic_expansion_at_300_K_1e-6_per_K": 8.2, "electrons_part_of_expansion_1e-6_per_K": 0.1, "mean_gruneisen_parameter_at_300_K": 1.81, "mean_frequency_by_half_of_the_modes_cm-1": {"lower": 153, "upper": 323}, "gruneisen_parameter_by_half_of_the_modes": {"lower": 1.7, "upper": 1.9}, "part_of_mean_expansion_by_half_of_the_modes_1e-6_per_K": {"lower": 4.0, "upper": 3.8}, "thermal_pressure_at_300_K_MPa_per_K": 5.1, "zero_point_swelling_percent_of_volume": 0.46, "volume_at_300_K_Å3_per_atom": 13.38, "density_at_300_K_g_per_cm3": 7.95, "static_bulk_modulus_GPa": 220, "bulk_modulus_at_0_K_GPa": 217, "bulk_modulus_at_300_K_GPa": 213, "heat_capacity_at_constant_pressure_at_300_K_J_per_K_mol_atoms": 23.0, "specific_heat_at_300_K_J_per_g_K": 0.359, "electrons_part_of_heat_capacity_J_per_K_mol_atoms": 0.5}, "measured": ["The measured bulk modulus is 208 GPa, on a polycrystal (quoted by Mehl et al., 1994).", "Measured: bulk modulus 208 GPa.", "Measured: density 7.95 g/cm³ (B2).", "Measured: volume 13.39 Å³/atom (diffraction)."], "ground_state": {"method": "r²SCAN", "program": "dft", "energy_above_hull_meV_per_atom": 0, "magnetic_order": "none"}, "notes_on_the_results": {"notes": ["The wavevectors were chosen by the learned potentials PET-OMAD and PET-MAD, which give 8.3 and 9.3 × 10⁻⁶/K for the mean coefficient, on structures that the potentials relaxed and DFT didn't. In our tests such a set typically missed a denser one's mean coefficient by 1%, and one time in ten by 4%.", "No mode at these wavevectors has a negative Grüneisen parameter.", "In DFT the crystal passes our test of stability at the wavevectors that give these numbers, near the volume that zero-point motion gives it. It is stable throughout the zone in the learned potentials PET-OMAD, PET-MAD and PET-OMat, on structures that the potentials relaxed and DFT didn't.", "A separate calculation of its harmonic spectrum, by frozen waves, found no imaginary mode at its own wavevectors."]}, "run_times": {"this_property": ["The learned potential PET-OMAD, relaxation, and quasi-harmonic phonons in supercells (2-atom unit cell): 26 s on 4 vCPUs (Intel Xeon).", "The learned potential PET-MAD, relaxation, and quasi-harmonic phonons in supercells (2-atom unit cell): 34 s on 4 vCPUs (Intel Xeon).", "The learned potential PET-OMat, relaxation, and quasi-harmonic phonons in supercells (2-atom unit cell): 26 s on 4 vCPUs (Intel Xeon).", "r²SCAN single point, 16 runs: from 4 s (2 atoms, 8,788 k-points) to 36 s (8 atoms, 256 k-points) on 4 vCPUs, summing to 5.5 min.", "Together these used 28 vCPU-minutes."]}}